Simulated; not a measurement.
{"formula": "C11H7NO6", "space_group": "P-1", "property": "band gap", "method": {"name": "HSE06, without phonons or spin–orbit coupling, but for the values that name the coupling", "program": "dft", "known_error": ""}, "notes": ["HSE06's band edges were sought on its k-mesh, at points where the ground state's bands lie at or near their edges, and where its own levels pointed to a narrower gap. So a place that symmetry doesn't fix is usually taken from those bands, and is only rough.", "Coordinates of k are in the reciprocal axes of the conventional cell."], "structure": {"cell": {"a": 7.27, "b": 7.832, "c": 10.051, "alpha": 72.13, "beta": 70.84, "gamma": 67.64}, "sites": [["C", "2i", 0.0026, 0.2453, 0.2396], ["C", "2i", 0.0383, 0.3877, 0.7444], ["C", "2i", 0.0849, 0.533, 0.1428], ["C", "2i", 0.1214, 0.6808, 0.6307], ["C", "2i", 0.1477, 0.4948, 0.6249], ["C", "2i", 0.2088, 0.7998, 0.5134], ["C", "2i", 0.2222, 0.6226, 0.0196], ["C", "2i", 0.2668, 0.4382, 0.4944], ["C", "2i", 0.3202, 0.7393, 0.386], ["C", "2i", 0.3385, 0.8879, 0.9282], ["C", "2i", 0.3482, 0.5576, 0.3758], ["H", "2i", 0.0433, 0.2481, 0.745], ["H", "2i", 0.189, 0.939, 0.5246], ["H", "2i", 0.3066, 0.908, 0.8252], ["H", "2i", 0.2943, 1.0218, 0.9595], ["H", "2i", 0.3859, 0.8329, 0.295], ["H", "2i", 0.437, 0.5058, 0.2782], ["H", "2i", 0.4997, 0.8099, 0.9245], ["O", "2i", 0.0269, 0.0933, 0.2196], ["O", "2i", 0.1024, 0.3602, 0.1304], ["O", "2i", 0.2135, 0.7845, 0.0404], ["O", "2i", 0.3198, 0.12, 0.586], ["O", "2i", 0.3309, 0.2239, 0.3582], ["O", "2i", 0.3271, 0.5525, 0.9162], ["N", "2i", 0.3083, 0.2474, 0.4786]], "relaxed_in": "r²SCAN+rVV10", "starting_structure": "a measured one from the Crystallography Open Database"}, "values": {"band_gap_eV": 2.93, "gap_type": "indirect", "valence_top_at": "zone-boundary point k = (0.5, 0, 0.5)", "conduction_bottom_at": "near k = (0.24, 0.06, −0.01)", "least_direct_gap_eV": 2.97, "least_direct_gap_at": "near k = (0.46, 0.05, 0.14)", "band_gap_with_spin_orbit_eV": 2.93}, "ground_state": {"method": "r²SCAN+rVV10", "program": "dft", "energy_above_hull_meV_per_atom": 374, "band_gap_eV": 2.18, "magnetic_order": "none"}, "notes_on_the_results": {"notes": ["Spin–orbit coupling doesn't change the gap in r²SCAN on this structure, and so is taken not to change HSE06's.", "The remaining notes are on the crystal's structure and ground state.", "Its volume ends 6% smaller than in the measured structure from which it began. The calculation leaves out thermal and zero-point expansion."]}, "run_times": {"this_property": ["HSE06 single point with band energies (50 atoms, 24 k-points, bands at 6 k-points): 43 s on 32 vCPUs (Intel Xeon).", "r²SCAN single point, 2 runs (50 atoms): 12 s (24 k-points) and 26 s (90 k-points) on 16 vCPUs (Intel Xeon).", "r²SCAN single point with band energies, 3 runs (50 atoms, 24 k-points): from 16 s (bands at 54 k-points) to 19 s (bands at 93 k-points) on 16 vCPUs, summing to 52 s.", "r²SCAN+SOC single point with band energies (50 atoms, 24 k-points, with a search for the band edges over many further k-points): 17 s on 16 vCPUs (AMD EPYC).", "Together these used 51 vCPU-minutes.", "Of these, the runs added for a study of the band edges with spin–orbit coupling (methods run: r²SCAN, r²SCAN+SOC) used 29 vCPU-minutes.", "A calculation may also rest on runs that weren't added for it."]}}